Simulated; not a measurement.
{"formula": "FeZn", "space_group": "Pmma", "property": "Bader charges", "method": {"name": "r²SCAN, with Bader's analysis of the density", "program": "our DFT code", "known_error": "In our tests on over 100 crystals, our DFT code's and VASP's mean charges of an element differed by 0.01 e in the median, and by about 0.3 e at most, in perchlorates, where our DFT code's match a calculation with all the electrons."}, "notes": ["A Bader charge is not an oxidation state: in a salt it's usually smaller, and in an alloy it also counts how the atoms share the space.", "Our own script averages the atoms' charges, and gives any maximum of the density on a bond between two like atoms of a non-metal or metalloid to those atoms.", "Electrons between the atoms, as in an electride, count as an atom's unless the density has a maximum there.", "The remaining notes are on the crystal's structure and ground state.", "r²SCAN puts the magnetic metals Cr, Fe and Co too low in energy beside many of their compounds, so one that has been made can seem unstable, most of all where that element is among its competing phases.", "r²SCAN can give a metal moments that are too large, or that the real one lacks, and can choose the wrong order."], "caution": "The crystal's structure or ground state is in some doubt; see the notes after the results.", "values": {"mean_charges_e": {"Fe": 0.08, "Zn": -0.08}, "mean_basin_volumes_Å3": {"Fe": 12.4, "Zn": 12.8}}, "structure": {"cell": {"a": 4.207, "b": 2.584, "c": 4.638}, "sites": [["Fe", "2e", 0.25, 0, 0.1457], ["Zn", "2f", 0.25, 0.5, 0.6595]], "relaxed_in": "r²SCAN", "starting_structure": "a calculated one from the Open Quantum Materials Database"}, "ground_state": {"method": "r²SCAN", "program": "our DFT code", "energy_above_hull_meV_per_atom": 18, "magnetic_order": "antiferromagnetic"}, "notes_on_the_results": {"notes": ["The remaining notes are on the crystal's structure and ground state.", "Another structure of this formula, one from the Materials Project in space group P4/mmm, lies 8 meV per atom below the crystal."]}, "run_times": {"this_property": ["Our DFT code, r²SCAN single point with Bader charges (8 atoms, 1,980 k-points, spin-polarised): 36 s on 16 vCPUs (AMD EPYC)."]}}